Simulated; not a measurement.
{"formula": "Li4MgReO6", "space_group": "C2", "property": "a calculation that gave no result", "of": {"calculation": "magnetocrystalline anisotropy", "settings": {"functional": "r2SCAN", "self-consistent": false}}, "method": {"name": "magnetocrystalline anisotropy, for the crystal as relaxed in r²SCAN", "program": "dft"}, "notes": ["The remaining notes are on the crystal's structure and ground state.", "The magnetic orders were compared without spin–orbit coupling, which is strong on Re, and can change which is lowest.", "r²SCAN can choose the wrong magnetic order, or give one to a crystal that really has none."], "caution": "The crystal's structure or ground state is in some doubt; see the notes after the results.", "structure": {"cell": {"a": 5.071, "b": 8.881, "c": 5.042, "beta": 109.24}, "sites": [["Li", "2a", 0, 0, 0], ["Li", "2a", 0, 0.3121, 0], ["Li", "2a", 0, 0.6736, 0], ["Li", "2b", 0, 0.1683, 0.5], ["Mg", "2b", 0, 0.8257, 0.5], ["Re", "2b", 0, 0.4963, 0.5], ["O", "4c", 0.2285, 0.6542, 0.7371], ["O", "4c", 0.2301, 0.4918, 0.2775], ["O", "4c", 0.2403, 0.341, 0.7354]], "relaxed_in": "r²SCAN", "starting_structure": "a calculated one from the Open Quantum Materials Database"}, "ground_state": {"method": "r²SCAN", "program": "dft", "energy_above_hull_meV_per_atom": 24, "magnetic_order": "antiferromagnetic"}, "notes_on_the_results": {"notes": ["The anisotropy is not settled, since second variation couldn't be solved, and self-consistent runs alone aren't made for an order of so low a symmetry. The finest k-mesh has 75 points, with a smearing of 0.05 eV.", "The remaining notes are on the crystal's structure and ground state.", "Without a U, the gap in r²SCAN of a compound with moments on an open d shell can be several times too narrow."]}, "run_times": {"this_calculation": ["r²SCAN single point with force-theorem magnetic anisotropy, stopped by an error (24 atoms, 75 k-points, spin-polarised): 53 s on 16 vCPUs (Intel Xeon).", "r²SCAN single point (24 atoms, 75 k-points, spin-polarised): 31 s on 16 vCPUs (Intel Xeon).", "pymatgen, Ewald sums of magnetic dipoles: 2 s on 4 vCPUs (Intel Xeon).", "Together these used 23 vCPU-minutes."]}}